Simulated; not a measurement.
{"material": "SrHfO₃/CaHfO₃ on SrHfO₃(001)", "family": "junctions of perovskite oxides", "design": {"substrate": "SrHfO3", "face": "001", "first": "SrHfO3", "second": "CaHfO3"}, "junction": "SrHfO₃/CaHfO₃ on SrHfO₃(001)", "structure": "perovskite", "substrate": "SrHfO₃", "face": "(001)", "method": {"program": "dft", "version": "0.2.0 for most permittivities and relaxations of superlattices", "settings": "PAW at 520 eV. Each layer is relaxed in r²SCAN as a strained bulk crystal. Its band edges are those of a dielectric-dependent hybrid, which is PBE0 with its share of exact exchange set once to the inverse of the layer's electronic permittivity in r²SCAN. r²SCAN adds the shifts from a finer k-mesh and from spin–orbit coupling. The potentials at the atoms of an r²SCAN superlattice line up the two layers, whose middles are held while the interfaces relax, and the barriers are the mean of its two interfaces'."}, "check_against_measurements": {"summary": "The barrier for holes was compared with five measured junctions (Schafranek et al., 2011; Treske et al., 2015; Baniecki et al., 2017; Kim et al., 2019; Hoffmann et al., 2026), which are too few for a verdict. Two of the five are photoemission values that their authors think 0.3 and 0.4 eV too small, and two more junctions were left out since laboratories disagree. Its mean error was 0.58 eV in a value, more than the measured values' mean size of 0.34 eV, and 0.43 eV in a change between two junctions, which beats predicting no change (0.73 eV) only through one of the five. Two barriers calculated as 1.1 eV were measured as 0.16 and 0.30 eV, and one calculated as −0.54 eV as 0.15 eV. HSE06, which hadn't been chosen beforehand, did better on the same five, with 0.37 eV in a value and 0.16 eV in a change. The barrier for electrons did worse than predicting no change, with a mean error of 1.2 eV on six junctions, whose values were derived from valence offsets and gaps, or from tunnelling fits that their authors call underestimates (Kim et al., 2017 and 2019; Cho et al., 2021). Alloys and the gaps are unchecked.", "properties": {"barrier for holes": {"bar": "missed, with too few cases, an error in a change of 0.43 eV, against a bar of 0.35 and 0.73 for predicting no change, and an error in a value of 0.58 eV, against a bar of 0.17", "least_change_taken_as_resolved": "0.75 eV"}}, "failed": {"barrier for electrons": "an error in a change of 0.83 eV, against a bar of 0.13 and 0.27 for predicting no change"}}, "warnings": "An alloy is one small ordered cell, the interfaces are undoped, and the atoms don't vibrate. Whether a layer could be grown, or would relax its strain, separate or take another structure, is untested. Each bulk layer keeps a centre of inversion, so a ferroelectric is calculated unpolarised. The superlattice's free planes can polarise. In five junctions with a titanate, barring their moves in the plane changed the r²SCAN line-up by up to 0.05 eV. Relaxed in the DFT code's r²SCAN, eleven alloys' lattice constants lay from 0.1% below to 0.8% above the interpolated ones, so an alloy's strains can be out by that much. Two B cations in equal amounts are in rock-salt order, whose gap may be far from a random alloy's. The layers share an AO plane at one interface and a BO₂ plane at the other, and the barriers are the mean of the two. Those planes leave no charge even where the cations' valences differ, so any electron gas is left out.", "definitions": "The barrier for electrons is the second layer's conduction edge less the first's, and that for holes is the first's valence edge less the second's. Of the four methods, the last is the result, and the only one that the check against measurements speaks of. The substrate only sets the lattice in the plane. Strain is positive under tension, against a lattice that in an alloy is interpolated linearly between calculated ones.", "barriers_from_the_first_layer_into_the_second_eV": {"r²SCAN": {"electrons": 0.163, "holes": -0.117}, "HSE06": {"electrons": 0.217, "holes": -0.143}, "dielectric-dependent hybrid": {"electrons": 0.218, "holes": -0.14}, "that hybrid with spin–orbit coupling": {"electrons": 0.214, "holes": -0.111}}, "calculated_alignment": "staggered (type II)", "layers": [{"material": "SrHfO₃", "is_an_ordered_model_of_an_alloy": false, "strains_along_the_cell_vectors_in_the_plane_percent": [0.0, 0.0], "principal_strains_in_the_plane_percent": [0.0, 0.0], "strain_along_the_growth_percent": -0.1, "mean_bonds_A": {"Hf–O": 2.082}, "mean_B_O_B_angles_degrees": {"in the plane": 158.0, "across the plane": 157.3}, "electronic_permittivity_r2scan": 4.08, "share_of_exact_exchange": 0.245, "orbitals_of_the_edges_r2scan": {"valence": {"O 2p": 0.979, "Hf 5p": 0.009, "Hf 4f": 0.009}, "conduction": {"O 2p": 0.023, "Hf 5d": 0.977}}, "gap_eV": {"r²SCAN": 4.762, "HSE06": 5.842, "dielectric-dependent hybrid": 6.542, "that hybrid with spin–orbit coupling": 6.437}, "structure_before_relaxing_A": {"symbols": ["O", "O", "O", "O", "O", "O", "O", "O", "O", "O", "O", "O", "Hf", "Hf", "Hf", "Hf", "Sr", "Sr", "Sr", "Sr"], "cell": [[5.78, 0.0, 0.0], [0.0, 5.78, 0.0], [0.0, 0.0, 8.174]], "positions": [[1.3005, 1.5895, -0.204354], [4.1905, 1.3005, 0.204354], [1.5895, 4.4795, -0.204354], [4.4795, 4.1905, 0.204354], [0.288995, 0.0, 2.0435], [2.601005, 2.89, 2.0435], [1.3005, 1.5895, 4.291354], [4.1905, 1.3005, 3.882646], [1.5895, 4.4795, 4.291354], [4.4795, 4.1905, 3.882646], [-0.288995, 0.0, 6.1305], [3.178995, 2.89, 6.1305], [0.0, 0.0, 0.0], [2.89, 2.89, 0.0], [0.0, 0.0, 4.087], [2.89, 2.89, 4.087], [2.89, 0.0, 2.0435], [0.0, 2.89, 2.0435], [2.89, 0.0, 6.1305], [0.0, 2.89, 6.1305]]}, "structure_after_relaxing_A": {"symbols": ["O", "O", "O", "O", "O", "O", "O", "O", "O", "O", "O", "O", "Hf", "Hf", "Hf", "Hf", "Sr", "Sr", "Sr", "Sr"], "cell": [[5.78, 0.0, 0.0], [0.0, 5.78, 0.0], [0.0, 0.0, 8.165971]], "positions": [[1.258834, 1.631939, 7.868337], [4.148834, 1.258061, 0.297634], [1.631166, 4.521939, 7.868337], [4.521166, 4.148061, 0.297634], [0.401186, 0.085236, 2.041493], [2.488814, 2.975236, 2.041493], [1.258834, 1.631939, 4.380619], [4.148834, 1.258061, 3.785352], [1.631166, 4.521939, 4.380619], [4.521166, 4.148061, 3.785352], [5.378814, -0.085236, 6.124478], [3.291186, 2.804764, 6.124478], [0.0, -0.0, 0.0], [2.89, 2.89, 0.0], [0.0, -0.0, 4.082985], [2.89, 2.89, 4.082985], [2.920669, -0.14694, 2.041493], [-0.030669, 2.74306, 2.041493], [2.859331, 0.14694, 6.124478], [0.030669, 3.03694, 6.124478]]}}, {"material": "CaHfO₃", "is_an_ordered_model_of_an_alloy": false, "strains_along_the_cell_vectors_in_the_plane_percent": [2.46, 2.46], "principal_strains_in_the_plane_percent": [2.46, 2.46], "strain_along_the_growth_percent": -1.31, "mean_bonds_A": {"Hf–O": 2.101}, "mean_B_O_B_angles_degrees": {"in the plane": 149.7, "across the plane": 144.0}, "electronic_permittivity_r2scan": 4.08, "share_of_exact_exchange": 0.245, "orbitals_of_the_edges_r2scan": {"valence": {"O 2p": 0.985, "Hf 5p": 0.006, "Hf 4f": 0.007}, "conduction": {"O 2p": 0.028, "Hf 5d": 0.972}}, "gap_eV": {"r²SCAN": 4.808, "HSE06": 5.915, "dielectric-dependent hybrid": 6.62, "that hybrid with spin–orbit coupling": 6.539}, "structure_before_relaxing_A": {"symbols": ["O", "O", "O", "O", "O", "O", "O", "O", "O", "O", "O", "O", "Hf", "Hf", "Hf", "Hf", "Ca", "Ca", "Ca", "Ca"], "cell": [[5.78, 0.0, 0.0], [0.0, 5.78, 0.0], [0.0, 0.0, 7.861339]], "positions": [[1.3005, 1.5895, -0.196548], [4.1905, 1.3005, 0.196548], [1.5895, 4.4795, -0.196548], [4.4795, 4.1905, 0.196548], [0.288979, 0.0, 1.965335], [2.601021, 2.89, 1.965335], [1.3005, 1.5895, 4.127217], [4.1905, 1.3005, 3.734122], [1.5895, 4.4795, 4.127217], [4.4795, 4.1905, 3.734122], [-0.288979, 0.0, 5.896005], [3.178979, 2.89, 5.896005], [0.0, 0.0, 0.0], [2.89, 2.89, 0.0], [0.0, 0.0, 3.93067], [2.89, 2.89, 3.93067], [2.89, 0.0, 1.965335], [0.0, 2.89, 1.965335], [2.89, 0.0, 5.896005], [0.0, 2.89, 5.896005]]}, "structure_after_relaxing_A": {"symbols": ["O", "O", "O", "O", "O", "O", "O", "O", "O", "O", "O", "O", "Hf", "Hf", "Hf", "Hf", "Ca", "Ca", "Ca", "Ca"], "cell": [[5.78, 0.0, 0.0], [0.0, 5.78, 0.0], [0.0, 0.0, 7.872309]], "positions": [[1.19041, 1.700322, 7.451451], [4.08041, 1.189678, 0.420858], [1.69959, 4.590322, 7.451451], [4.58959, 4.079678, 0.420858], [0.601901, 0.216212, 1.968077], [2.288099, 3.106212, 1.968077], [1.19041, 1.700322, 4.357013], [4.08041, 1.189678, 3.515296], [1.69959, 4.590322, 4.357013], [4.58959, 4.079678, 3.515296], [5.178099, -0.216212, 5.904232], [3.491901, 2.673788, 5.904232], [0.0, -0.0, 0.0], [2.89, 2.89, 0.0], [0.0, -0.0, 3.936155], [2.89, 2.89, 3.936155], [2.947477, -0.249468, 1.968077], [-0.057477, 2.640532, 1.968077], [2.832523, 0.249468, 5.904232], [0.057477, 3.139468, 5.904232]]}}], "superlattice": {"thicknesses_A": {"CaHfO₃": 21.6, "SrHfO₃": 26.5}, "atoms_held": [1, 3, 6, 8, 11, 14, 17, 20, 23, 26, 29, 31, 34, 36, 39, 42, 45, 48, 51, 53, 56, 59, 63, 66, 70, 73, 76, 79, 82, 85, 89, 92, 95, 98, 102, 105, 108, 111, 115, 118], "structure_before_relaxing_A": {"symbols": ["O", "O", "O", "O", "O", "O", "O", "O", "O", "O", "O", "O", "O", "O", "O", "O", "O", "O", "O", "O", "O", "O", "O", "O", "O", "O", "O", "O", "O", "O", "O", "O", "O", "Hf", "Hf", "Hf", "Hf", "Hf", "Hf", "Hf", "Hf", "Hf", "Hf", "Hf", "Ca", "Ca", "Ca", "Ca", "Ca", "Ca", "Ca", "Ca", "Ca", "Ca", "Ca", "O", "O", "O", "O", "O", "O", "O", "O", "O", "O", "O", "O", "O", "O", "O", "O", "O", "O", "O", "O", "O", "O", "O", "O", "O", "O", "O", "O", "O", "O", "O", "O", "O", "O", "O", "O", "O", "O", "O", "Hf", "Hf", "Hf", "Hf", "Hf", "Hf", "Hf", "Hf", "Hf", "Hf", "Hf", "Hf", "Hf", "Sr", "Sr", "Sr", "Sr", "Sr", "Sr", "Sr", "Sr", "Sr", "Sr", "Sr", "Sr", "Sr"], "cell": [[5.78, 0.0, 0.0], [0.0, 5.78, 0.0], [0.0, 0.0, 48.188256]], "positions": [[1.19041, 1.700322, 47.767397], [1.19041, 1.700322, 7.451451], [1.19041, 1.700322, 15.32376], [4.08041, 1.189678, 8.293167], [4.08041, 1.189678, 16.165476], [1.69959, 4.590322, 47.767397], [1.69959, 4.590322, 7.451451], [1.69959, 4.590322, 15.32376], [4.58959, 4.079678, 8.293167], [4.58959, 4.079678, 16.165476], [0.601901, 0.216212, 1.968077], [0.601901, 0.216212, 9.840386], [0.601901, 0.216212, 17.712695], [2.288099, 3.106212, 1.968077], [2.288099, 3.106212, 9.840386], [2.288099, 3.106212, 17.712695], [1.19041, 1.700322, 4.357013], [1.19041, 1.700322, 12.229322], [1.19041, 1.700322, 20.101631], [4.08041, 1.189678, 3.515296], [4.08041, 1.189678, 11.387605], [4.08041, 1.189678, 19.259914], [1.69959, 4.590322, 4.357013], [1.69959, 4.590322, 12.229322], [1.69959, 4.590322, 20.101631], [4.58959, 4.079678, 3.515296], [4.58959, 4.079678, 11.387605], [4.58959, 4.079678, 19.259914], [5.178099, 5.563788, 5.904232], [5.178099, 5.563788, 13.776541], [3.491901, 2.673788, 5.904232], [3.491901, 2.673788, 13.776541], [3.491901, 2.673788, 21.64885], [0.0, 0.0, -0.0], [0.0, 0.0, 7.872309], [0.0, 0.0, 15.744618], [2.89, 2.89, 7.872309], [2.89, 2.89, 15.744618], [0.0, 0.0, 3.936155], [0.0, 0.0, 11.808464], [0.0, 0.0, 19.680773], [2.89, 2.89, 3.936155], [2.89, 2.89, 11.808464], [2.89, 2.89, 19.680773], [2.947477, 5.530532, 1.968077], [2.947477, 5.530532, 9.840386], [2.947477, 5.530532, 17.712695], [5.722523, 2.640532, 1.968077], [5.722523, 2.640532, 9.840386], [5.722523, 2.640532, 17.712695], [2.832523, 0.249468, 5.904232], [2.832523, 0.249468, 13.776541], [0.057477, 3.139468, 5.904232], [0.057477, 3.139468, 13.776541], [0.057477, 3.139468, 21.64885], [1.258834, 1.631939, 23.392709], [1.258834, 1.631939, 31.55868], [1.258834, 1.631939, 39.724651], [4.148834, 1.258061, 23.987977], [4.148834, 1.258061, 32.153948], [4.148834, 1.258061, 40.319919], [4.148834, 1.258061, 0.297634], [1.631166, 4.521939, 23.392709], [1.631166, 4.521939, 31.55868], [1.631166, 4.521939, 39.724651], [4.521166, 4.148061, 23.987977], [4.521166, 4.148061, 32.153948], [4.521166, 4.148061, 40.319919], [4.521166, 4.148061, 0.297634], [0.401186, 0.085236, 25.731836], [0.401186, 0.085236, 33.897807], [0.401186, 0.085236, 42.063778], [2.488814, 2.975236, 25.731836], [2.488814, 2.975236, 33.897807], [2.488814, 2.975236, 42.063778], [1.258834, 1.631939, 28.070962], [1.258834, 1.631939, 36.236933], [1.258834, 1.631939, 44.402904], [4.148834, 1.258061, 27.475695], [4.148834, 1.258061, 35.641666], [4.148834, 1.258061, 43.807637], [1.631166, 4.521939, 28.070962], [1.631166, 4.521939, 36.236933], [1.631166, 4.521939, 44.402904], [4.521166, 4.148061, 27.475695], [4.521166, 4.148061, 35.641666], [4.521166, 4.148061, 43.807637], [5.378814, 5.694764, 21.64885], [5.378814, 5.694764, 29.814821], [5.378814, 5.694764, 37.980792], [5.378814, 5.694764, 46.146763], [3.291186, 2.804764, 29.814821], [3.291186, 2.804764, 37.980792], [3.291186, 2.804764, 46.146763], [0.0, 0.0, 23.690343], [0.0, 0.0, 31.856314], [0.0, 0.0, 40.022285], [2.89, 2.89, 23.690343], [2.89, 2.89, 31.856314], [2.89, 2.89, 40.022285], [2.89, 2.89, 0.0], [0.0, 0.0, 27.773328], [0.0, 0.0, 35.939299], [0.0, 0.0, 44.10527], [2.89, 2.89, 27.773328], [2.89, 2.89, 35.939299], [2.89, 2.89, 44.10527], [2.920669, 5.63306, 25.731836], [2.920669, 5.63306, 33.897807], [2.920669, 5.63306, 42.063778], [5.749331, 2.74306, 25.731836], [5.749331, 2.74306, 33.897807], [5.749331, 2.74306, 42.063778], [2.859331, 0.14694, 21.64885], [2.859331, 0.14694, 29.814821], [2.859331, 0.14694, 37.980792], [2.859331, 0.14694, 46.146763], [0.030669, 3.03694, 29.814821], [0.030669, 3.03694, 37.980792], [0.030669, 3.03694, 46.146763]]}, "structure_after_relaxing_A": {"symbols": ["O", "O", "O", "O", "O", "O", "O", "O", "O", "O", "O", "O", "O", "O", "O", "O", "O", "O", "O", "O", "O", "O", "O", "O", "O", "O", "O", "O", "O", "O", "O", "O", "O", "Hf", "Hf", "Hf", "Hf", "Hf", "Hf", "Hf", "Hf", "Hf", "Hf", "Hf", "Ca", "Ca", "Ca", "Ca", "Ca", "Ca", "Ca", "Ca", "Ca", "Ca", "Ca", "O", "O", "O", "O", "O", "O", "O", "O", "O", "O", "O", "O", "O", "O", "O", "O", "O", "O", "O", "O", "O", "O", "O", "O", "O", "O", "O", "O", "O", "O", "O", "O", "O", "O", "O", "O", "O", "O", "O", "Hf", "Hf", "Hf", "Hf", "Hf", "Hf", "Hf", "Hf", "Hf", "Hf", "Hf", "Hf", "Hf", "Sr", "Sr", "Sr", "Sr", "Sr", "Sr", "Sr", "Sr", "Sr", "Sr", "Sr", "Sr", "Sr"], "cell": [[5.78, 0.0, 0.0], [0.0, 5.78, 0.0], [0.0, 0.0, 48.188256]], "positions": [[1.224902, 1.665278, 47.834064], [1.19041, 1.700322, 7.451451], [1.192655, 1.697926, 15.313197], [4.08041, 1.189678, 8.293167], [4.080276, 1.189294, 16.170236], [1.66527, 4.555282, 47.834135], [1.69959, 4.590322, 7.451451], [1.70061, 4.591763, 15.331899], [4.58959, 4.079678, 8.293167], [4.588802, 4.081432, 16.171079], [0.594468, 0.213662, 1.973086], [0.601901, 0.216212, 9.840386], [0.600354, 0.233186, 17.713002], [2.295562, 3.103571, 1.973071], [2.288099, 3.106212, 9.840386], [2.286049, 3.087495, 17.707923], [1.192623, 1.696621, 4.359282], [1.19041, 1.700322, 12.229322], [1.164711, 1.710168, 20.109076], [4.078046, 1.186331, 3.505996], [4.08041, 1.189678, 11.387605], [4.065259, 1.191506, 19.297924], [1.697253, 4.586523, 4.35936], [1.69959, 4.590322, 12.229322], [1.640785, 4.546175, 20.041308], [4.59183, 4.076454, 3.505891], [4.58959, 4.079678, 11.387605], [4.54066, 4.111062, 19.263932], [5.173786, 5.562288, 5.904449], [5.178099, 5.563788, 13.776541], [3.496236, 2.672309, 5.904437], [3.491901, 2.673788, 13.776541], [3.444315, 2.806443, 21.680687], [0.016898, -0.01226, 0.002124], [0.0, 0.0, 7.872309], [-0.000403, 0.0055, 15.745216], [2.89, 2.89, 7.872309], [2.889001, 2.887569, 15.743983], [-0.002841, 0.00158, 3.936988], [0.0, 0.0, 11.808464], [-0.005115, -0.001586, 19.675921], [2.892694, 2.891578, 3.937002], [2.89, 2.89, 11.808464], [2.864628, 2.882839, 19.682162], [2.943171, 5.532554, 1.951159], [2.947477, 5.530532, 9.840386], [2.944145, 5.520466, 17.71083], [5.726996, 2.642587, 1.951232], [5.722523, 2.640532, 9.840386], [5.714923, 2.65542, 17.73217], [2.828734, 0.251104, 5.903165], [2.832523, 0.249468, 13.776541], [0.061317, 3.141151, 5.903185], [0.057477, 3.139468, 13.776541], [0.045687, 3.13551, 21.702357], [1.202096, 1.68506, 23.318609], [1.258834, 1.631939, 31.55868], [1.258967, 1.63375, 39.725619], [4.10843, 1.23762, 24.006954], [4.148834, 1.258061, 32.153948], [4.149028, 1.260364, 40.319032], [4.1074, 1.214765, 0.373669], [1.614448, 4.523643, 23.392526], [1.631166, 4.521939, 31.55868], [1.631055, 4.523736, 39.725583], [4.507083, 4.156744, 24.039464], [4.521166, 4.148061, 32.153948], [4.521013, 4.150364, 40.319031], [4.562748, 4.10478, 0.373726], [0.411832, 0.112608, 25.729797], [0.401186, 0.085236, 33.897807], [0.400336, 0.088057, 42.064194], [2.478851, 2.957907, 25.730834], [2.488814, 2.975236, 33.897807], [2.489755, 2.978103, 42.064199], [1.263321, 1.628183, 28.084849], [1.258834, 1.631939, 36.236933], [1.265685, 1.631753, 44.401025], [4.152766, 1.261761, 27.482224], [4.148834, 1.258061, 35.641666], [4.15425, 1.269714, 43.801618], [1.62869, 4.519819, 28.064446], [1.631166, 4.521939, 36.236933], [1.624481, 4.52177, 44.401067], [4.515979, 4.154523, 27.47111], [4.521166, 4.148061, 35.641666], [4.51588, 4.159711, 43.801597], [5.321774, 5.566072, 21.683142], [5.379723, 5.692329, 29.814546], [5.378814, 5.694764, 37.980792], [5.361431, 5.694816, 46.150464], [3.291609, 2.808943, 29.815043], [3.291186, 2.804764, 37.980792], [3.308733, 2.804805, 46.150457], [-0.018818, 0.016282, 23.693129], [0.0, 0.0, 31.856314], [-0.000173, 0.002105, 40.022526], [2.88987, 2.900021, 23.687463], [2.89, 2.89, 31.856314], [2.890228, 2.892114, 40.022529], [2.873222, 2.877705, 0.002126], [0.00146, 0.002529, 27.773178], [0.0, 0.0, 35.939299], [-0.002794, 0.007848, 44.106201], [2.888171, 2.886136, 27.772718], [2.89, 2.89, 35.939299], [2.892913, 2.897861, 44.106202], [2.921178, 5.62119, 25.752331], [2.920669, 5.63306, 33.897807], [2.919357, 5.638912, 42.061904], [5.743729, 2.747594, 25.731208], [5.749331, 2.74306, 33.897807], [5.750676, 2.748886, 42.061859], [2.846225, 0.178409, 21.702723], [2.859382, 0.145358, 29.815154], [2.859331, 0.14694, 37.980792], [2.854034, 0.163052, 46.128094], [0.029796, 3.037509, 29.816167], [0.030669, 3.03694, 37.980792], [0.036058, 3.053027, 46.128039]]}}, "run_times": ["r²SCAN relaxation of a strained layer in the DFT code, 4 runs (20 atoms): 47 to 97 s each on 16 vCPUs (Intel Xeon).", "r²SCAN bands and permittivity of a strained layer in the DFT code, 2 runs (20 atoms): 92 to 124 s each on 16 vCPUs (AMD EPYC, Intel Xeon).", "r²SCAN, HSE06, dielectric-dependent hybrid and spin–orbit levels of a strained layer in the DFT code, 2 runs (20 atoms): 146 to 177 s each on 16 vCPUs (AMD EPYC).", "r²SCAN relaxation of the superlattice (120 atoms): 224 s on 16 vCPUs (AMD EPYC)."]}